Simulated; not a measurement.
{"formula": "Y2Si2O7", "space_group": "P2_1/m", "property": "elastic stiffness", "method": {"name": "r²SCAN, from the stresses under strains of about 1% with the atoms relaxed, at 0 K", "program": "dft", "known_error": "In our tests of r²SCAN on semiconductors and insulators without moments, the bulk modulus was typically 6% from the measured one (167 crystals), and the shear modulus 4%, mostly too high (57)."}, "notes": ["The constants are the independent ones, in Voigt's notation, with x along a and y in the plane of a and b.", "The first three moduli are a polycrystal's, as Hill's means of Reuss's and Voigt's bounds, and they give the sound speeds and the Debye temperature. The hydrostatic bulk modulus is a single crystal's, in the limit of zero pressure. The minimum conductivity is Cahill's estimate of what vibrations alone would carry in the same solid fully disordered, at high temperature, and isn't the crystal's.", "An elastically stable crystal can still have unstable vibrations.", "The remaining notes are on the crystal's structure and ground state.", "A real form can lie above another if it is made at high pressure or temperature. DFT can also misrank two forms, as r²SCAN puts rutile above anatase, and hcp Co above bcc.", "The gap in r²SCAN is typically 20 to 30% too narrow, by our tests."], "caution": "The crystal's structure or ground state is in some doubt; see the notes after the results.", "structure": {"cell": {"a": 5.038, "b": 8.074, "c": 7.342, "beta": 108.82}, "sites": [["Y", "4f", 0.2296, 0.008, 0.2521], ["Si", "2e", 0.1532, 0.25, 0.5731], ["Si", "2e", 0.7131, 0.25, 0.1325], ["O", "2e", 0.428, 0.25, 0.1856], ["O", "2e", 0.9287, 0.25, 0.6871], ["O", "2e", 0.9897, 0.25, 0.3354], ["O", "4f", 0.2173, 0.5847, 0.9664], ["O", "4f", 0.3304, 0.0805, 0.5934]], "relaxed_in": "r²SCAN", "starting_structure": "a calculated one from the Materials Project"}, "values": {"bulk_modulus_GPa": 116, "shear_modulus_GPa": 63.1, "young_modulus_GPa": 160, "poisson_ratio": 0.27, "elastically_stable": true, "elastic_constants_GPa": {"C11": 172, "C12": 106, "C13": 64.9, "C22": 211, "C23": 65.6, "C33": 198, "C44": 68.9, "C55": 51.1, "C66": 102, "C15": -15.3, "C25": -21.6, "C35": 7.5, "C46": -16.4}, "density_g_per_cm3": 4.06, "hydrostatic_bulk_modulus_GPa": 114, "bulk_modulus_bounds_GPa": [114, 117], "shear_modulus_bounds_GPa": [58.8, 67.5], "universal_anisotropy_index": 0.76, "bulk_over_shear_modulus": 1.83, "young_moduli_along_x_y_z_GPa": [112, 138, 165], "linear_compressibilities_along_x_y_z_per_TPa": [3.41, 2.2, 3.14], "longitudinal_sound_speed_km_per_s": 7.01, "transverse_sound_speed_km_per_s": 3.94, "mean_sound_speed_km_per_s": 4.39, "debye_temperature_K": 557, "minimum_lattice_thermal_conductivity_W_per_m_K": 1.5}, "measured": ["Measured on Y2Si2O7 (C2/m): Poisson's ratio 0.32.", "Measured on Y2Si2O7 (C2/m): Young's modulus 170 GPa.", "Measured on Y2Si2O7 (γ, P21/c): bulk modulus 112 GPa (ceramic).", "Measured on Y2Si2O7 (phase not stated): density 4.06 g/cm³.", "Measured on Y2Si2O7 (C2/m): shear modulus 65 GPa."], "ground_state": {"method": "r²SCAN", "program": "dft", "energy_above_hull_meV_per_atom": 6, "magnetic_order": "none"}, "notes_on_the_results": {"notes": ["The remaining notes are on the crystal's structure and ground state.", "The crystal lies 6 meV per atom above another structure of this formula, a measured one (COD 2013549) in space group C2/m."]}, "run_times": {"this_property": ["r²SCAN relaxation in a fixed cell for the elastic constants, 9 runs (22 atoms, 72 k-points): from 10 s (1 step) to 60 s (7 steps) on 16 vCPUs, summing to 4.8 min."]}}